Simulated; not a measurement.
{"formula": "Pb5Bi2Se2S6", "space_group": "P-3m1", "property": "electric field gradients and quadrupole couplings", "method": {"name": "r²SCAN+rVV10", "program": "dft", "known_error": "In our tests on 74 crystals, 83 quadrupole couplings of various elements lay typically 10% from the measured ones, and within 25% four times in five, though small ones can be far off."}, "notes": ["The gradients are for atoms at rest. Vzz is the tensor's principal value of largest size. A coupling is the size of eQVzz/h, for the isotope's tabulated quadrupole moment Q (Stone, IAEA, INDC(NDS)-0833, 2021, and for Bi arXiv:2503.19488). A site's number counts its element's sites in the structure's order. The gradients are calculated with harder PAW data than usual, which can change the gradients at elements other than Bi by about a tenth.", "Spin–orbit coupling is left out, which can move the gradients at and beside Pb and Bi. In our tests it moved some heavy elements' by next to nothing, and Bi's in Bi₂Se₃ by over half.", "The remaining notes are on the crystal's structure and ground state.", "The ground state's two gaps alone don't show whether spin–orbit coupling has inverted the bands.", "Without spin–orbit coupling, the gap in r²SCAN+rVV10 of a compound of Pb, Bi or Po can be far wider than the real one, as it is in PbTe and Bi₂Te₃.", "With spin–orbit coupling a gap in r²SCAN+rVV10 is usually too narrow, unless the bands are inverted, so it needn't be nearer the real one than the gap without."], "structure": {"cell": {"a": 4.162, "c": 26.801}, "sites": [["Pb", "1a", 0, 0, 0], ["Pb", "2d", "1/3", "2/3", 0.1294], ["Pb", "2d", "1/3", "2/3", 0.741], ["Bi", "2c", 0, 0, 0.3906], ["Se", "2d", "1/3", "2/3", 0.5521], ["S", "2c", 0, 0, 0.194], ["S", "2d", "1/3", "2/3", 0.3233], ["S", "2d", "1/3", "2/3", 0.9353]], "relaxed_in": "r²SCAN+rVV10", "starting_structure": "a guess, made by putting other elements into another crystal's structure, and relaxing or resizing it with learned potentials"}, "values": {"sites": {"Pb1": {"Vzz_1e21_V_per_m2": -0.42, "asymmetry": 0.0}, "Pb2": {"Vzz_1e21_V_per_m2": -0.44, "asymmetry": 0.0}, "Pb3": {"Vzz_1e21_V_per_m2": -0.48, "asymmetry": 0.0}, "Bi": {"Vzz_1e21_V_per_m2": -0.083, "asymmetry": 0.0, "Vzz_axis": "along c", "isotope": "209Bi", "quadrupole_coupling_size_MHz": 0.851, "highest_NQR_line_MHz": 0.142}, "Se": {"Vzz_1e21_V_per_m2": -4.58, "asymmetry": 0.0}, "S1": {"Vzz_1e21_V_per_m2": 0.51, "asymmetry": 0.0, "isotope": "33S", "quadrupole_coupling_size_MHz": 0.858, "highest_NQR_line_MHz": 0.429}, "S2": {"Vzz_1e21_V_per_m2": 1.09, "asymmetry": 0.0, "isotope": "33S", "quadrupole_coupling_size_MHz": 1.83, "highest_NQR_line_MHz": 0.914}, "S3": {"Vzz_1e21_V_per_m2": 0.43, "asymmetry": 0.0, "isotope": "33S", "quadrupole_coupling_size_MHz": 0.718, "highest_NQR_line_MHz": 0.359}}}, "ground_state": {"method": "r²SCAN+rVV10", "program": "dft", "energy_above_hull_meV_per_atom": 4, "magnetic_order": "none"}, "notes_on_the_results": {"notes": ["By Löwdin's projections, Bi's p orbital along the axis of Vzz holds 0.76 electrons, and the two across it 0.76 each on average. These counts move charge from anions to cations, so they compare only between sites with like neighbours, and to about 0.03 electron. In our tests an imbalance of under 0.2 electron followed the gradient poorly."]}, "run_times": {"this_property": ["r²SCAN+rVV10 single point with electric field gradients (15 atoms, 144 k-points, 800 eV cutoff): 38 s on 16 vCPUs (Intel Xeon).", "r²SCAN+rVV10 single point (15 atoms, 144 k-points): 17 s on 16 vCPUs (Intel Xeon).", "Together these used 15 vCPU-minutes."]}}